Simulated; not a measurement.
{"formula": "NaBa2AcTe4", "space_group": "P2/m", "property": "Bader charges", "method": {"name": "r²SCAN+rVV10, with Bader's analysis of the density", "program": "our DFT code", "known_error": "In our tests on over 100 crystals, our DFT code's and VASP's mean charges of an element differed by 0.01 e in the median, and by about 0.3 e at most, in perchlorates, where our DFT code's match a calculation with all the electrons."}, "notes": ["A Bader charge is not an oxidation state: in a salt it's usually smaller, and in an alloy it also counts how the atoms share the space.", "Our own script averages the atoms' charges, and gives any maximum of the density on a bond between two like atoms of a non-metal or metalloid to those atoms.", "The values leave out spin–orbit coupling.", "The remaining notes are on the crystal's structure and ground state.", "The gap in r²SCAN+rVV10 is typically 20 to 30% too narrow, by our tests.", "With spin–orbit coupling a gap in r²SCAN+rVV10 is usually too narrow, so it needn't be nearer the real one than the gap without."], "structure": {"cell": {"a": 8.303, "b": 4.856, "c": 8.353, "beta": 109.06}, "sites": [["Na", "1a", 0, 0, 0], ["Ba", "1f", 0, 0.5, 0.5], ["Ba", "1g", 0.5, 0, 0.5], ["Ac", "1e", 0.5, 0.5, 0], ["Te", "2m", 0.2544, 0, 0.7658], ["Te", "2n", 0.2491, 0.5, 0.2369]], "relaxed_in": "r²SCAN+rVV10", "starting_structure": "a calculated one from the Alexandria database"}, "values": {"mean_charges_e": {"Na": 0.86, "Ba": 1.4, "Ac": 1.92, "Te": -1.4}, "mean_basin_volumes_Å3": {"Na": 11.0, "Ba": 29.3, "Ac": 27.9, "Te": 55.2}}, "ground_state": {"method": "r²SCAN+rVV10", "program": "our DFT code", "energy_above_hull_meV_per_atom": 29, "magnetic_order": "none"}, "run_times": {"this_property": ["Our DFT code, r²SCAN+rVV10 single point with Bader charges (8 atoms, 120 k-points): 49 s on 4 vCPUs (Intel Xeon)."]}}